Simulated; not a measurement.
{"formula": "Sc3Zn3Al", "space_group": "Imm2", "property": "magnetic moments under pressure", "method": {"name": "r²SCAN, from cells of slightly less and more volume with the shape and atoms relaxed, at 0 K", "program": "dft", "known_error": "In our tests of r²SCAN on three strongly magnetic metals, the net moment's fall with pressure was within 12% of the measured one in two of them, but three times too small in YFe₂, and in 29 crystals whose d ln m/d ln V was 1 or more, another meta-GGA found no magnetic order in half, and typically differed by a factor of two in the rest."}, "caution": "The crystal's structure or ground state is in some doubt; see the notes after the results.", "values": {"log_moment_slope_with_log_volume": -0.27, "hydrostatic_bulk_modulus_GPa": 79.1}, "structure": {"cell": {"a": 3.289, "b": 4.287, "c": 18.419}, "sites": [["Sc", "2a", 0, 0, 0], ["Sc", "2a", 0, 0, 0.3952], ["Sc", "2b", 0, 0.5, 0.1931], ["Zn", "2a", 0, 0, 0.5539], ["Zn", "2a", 0, 0, 0.8384], ["Zn", "2b", 0, 0.5, 0.6272], ["Al", "2b", 0, 0.5, 0.7632]], "relaxed_in": "r²SCAN", "starting_structure": "a calculated one from the Alexandria database"}, "ground_state": {"method": "r²SCAN", "program": "dft", "energy_above_hull_meV_per_atom": 50, "magnetic_order": "ferromagnetic", "kind_of_order_is_decided_in_this_method": false}, "notes_on_the_results": {"notes": ["With 2% less and more volume (steps of 0.02 in ln V), and the shape and atoms relaxed, in the same magnetic order, the pressure changes by +1.65 and −1.52 GPa, which is a bulk modulus of 79.1 GPa. Each 1% of volume changes a by 0.49%, b by 0.24% and c by 0.27%.", "The integral of the spin density's size, which is 0.16 μB per atom, changes by +0.55% when squeezed and by −0.53% when stretched, so d ln m/d ln V is −0.27. The net moment changes by +0.016 and −0.016 μB per formula unit.", "The remaining notes are on the crystal's structure and ground state.", "The magnetic order is undecided, since the lowest states are too close to rank with confidence. DFT often gives a metal weak moments that the real one lacks, so this one's may not be real."]}, "run_times": {"this_property": ["r²SCAN relaxation in a fixed cell, 6 runs (7 atoms, 675 k-points, spin-polarised): from 19 s (1 step) to 89 s (4 steps) on 16 vCPUs, summing to 4.8 min."]}}